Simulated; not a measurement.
{"formula": "Ca3Sn2N2", "space_group": "P2_1/m", "property": "Mössbauer parameters", "of": {"nucleus": "119Sn"}, "method": {"name": "r²SCAN", "program": "dft", "known_error": "In our tests its isomer shifts missed 27 measured ones by 0.12 mm/s on average, and its splittings were typically a quarter off, and too large for tin(II)."}, "notes": ["The parameters are for atoms at rest. Velocities are for the γ ray of 23.87 keV. The splitting has the sign of eQVzz, for the excited level's tabulated quadrupole moment Q of −132 mb (Stone, IAEA, INDC(NDS)-0833, 2021). A site's number counts its element's sites in the structure's order.", "The isomer shift is against CaSnO₃ or SnO₂, from the density at the nucleus by a straight line that is fitted to the measured shifts of 27 sites. How well it ranks similar crystals hasn't been tested.", "Spin–orbit coupling is left out, which can move the gradients at and beside Sn. In our tests it moved some heavy elements' by next to nothing, and Bi's in Bi₂Se₃ by over half."], "structure": {"cell": {"a": 9, "b": 3.731, "c": 9.53, "beta": 110.16}, "sites": [["Ca", "2e", 0.0026, 0.25, 0.1586], ["Ca", "2e", 0.651, 0.25, 0.8609], ["Ca", "2e", 0.8445, 0.25, 0.4503], ["Sn", "2e", 0.2851, 0.25, 0.8473], ["Sn", "2e", 0.3852, 0.25, 0.4318], ["N", "2e", 0.0664, 0.25, 0.6686], ["N", "2e", 0.1792, 0.25, 0.0172]], "relaxed_in": "r²SCAN", "starting_structure": "a guess, made by putting other elements into a known structure and scaling its cell"}, "values": {"sites": {"Sn1": {"isomer_shift_mm_per_s": 2.0, "quadrupole_splitting_mm_per_s": 1.44, "Vzz_1e21_V_per_m2": -17.0, "asymmetry": 0.4, "Vzz_axis": "at 41° to its shortest bond (to N)"}, "Sn2": {"isomer_shift_mm_per_s": 2.23, "quadrupole_splitting_mm_per_s": -0.83, "Vzz_1e21_V_per_m2": 9.59, "asymmetry": 0.56, "Vzz_axis": "along b"}}, "mean_isomer_shift_mm_per_s": 2.11}, "ground_state": {"method": "r²SCAN", "program": "dft", "energy_above_hull_meV_per_atom": 48, "magnetic_order": "none"}, "notes_on_the_results": {"notes": ["At Sn2, a coarser mesh of k-points changes the quadrupole splitting by 0.19 mm/s.", "By Löwdin's projections, Sn1's valence shell holds 1.37 s and 2.36 p electrons, of which the p orbital along the axis of Vzz holds 0.87 electrons, and the two across it 0.75 each on average; Sn2's valence shell holds 1.45 s and 2.91 p electrons, of which the p orbital along the axis of Vzz holds 0.85 electrons, and the two across it 1.03 each on average. These counts move charge from anions to cations, so they compare only between sites with like neighbours, and to about 0.03 electron. In our tests an imbalance of under 0.2 electron followed the gradient poorly. In a few test crystals an s electron was worth about +3.6 mm/s of shift, and a p electron −0.4."]}, "run_times": {"this_property": ["r²SCAN single point with electric field gradients, 2 runs (14 atoms): 9 s (320 k-points) and 19 s (630 k-points) on 16 vCPUs (AMD EPYC).", "r²SCAN single point (14 atoms, 300 k-points): 20 s on 16 vCPUs (Intel Xeon).", "Together these used 13 vCPU-minutes."]}}